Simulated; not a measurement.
{"series": "Loss of X from MoF5X as a radical, in the gas", "what_changes": "the ligand X", "about": "These values are gathered from the members' own records, and the series may have further members that aren't given here. A pair of members is compared in the methods that have both. The methods disagree on it if two put it in opposite orders, each by more than any stated margin, and it's otherwise too close to tell if one is within that margin. Signs are counted likewise. A percentage is null where the mean size is within the margin. Agreement between methods doesn't show that they're right.", "quantities": [{"quantity": "the reaction's enthalpy at 298 K, in kJ/mol", "methods_and_checks": ["Single points, in Gaussian bases, on PBE0-D3(BJ) structures, with shared vibrational and spin–orbit terms. CCSD(T) is in a triple-zeta basis, with MP2's correction to quadruple zeta. A member may never have been made. The check that follows covers only the members that are marked as within it. On 30 measured transition metals' bond enthalpies (nearly all to F, Cl or methyl, and none of them to Zr or Hf), ωB97M-V is off by a mean of 18 kJ/mol (4.8%), and passes the marks that were set beforehand."], "members": [{"member": "MoHF5 (X = H)", "ωB97M-V": 111.8, "PBE0-D3(BJ)": 113.7, "r²SCAN-D4": 143.9, "ωB97M(2)": 117.9, "CCSD(T)": 122.3}, {"member": "MoMeF5 (X = Me)", "note": "It's within the check.", "ωB97M-V": 101.5, "PBE0-D3(BJ)": 106.5, "r²SCAN-D4": 125.5, "ωB97M(2)": 112.2, "CCSD(T)": 112.4}, {"member": "Mo(nPr)F5 (X = nPr, propyl)", "note": "It's within the check.", "ωB97M-V": 100.2, "PBE0-D3(BJ)": 104.0, "r²SCAN-D4": 123.7, "ωB97M(2)": 114.6, "CCSD(T)": 118.8}, {"member": "Mo(iPr)F5 (X = iPr, isopropyl)", "note": "It's within the check.", "ωB97M-V": 99.4, "PBE0-D3(BJ)": 100.3, "r²SCAN-D4": 121.2, "ωB97M(2)": 115.3, "CCSD(T)": 122.1}, {"member": "Mo(iBu)F5 (X = iBu, isobutyl)", "note": "It's within the check. ", "ωB97M-V": 102.9, "PBE0-D3(BJ)": 105.4, "r²SCAN-D4": 125.8, "ωB97M(2)": 117.4, "CCSD(T)": 122.6}, {"member": "Mo(tBu)F5 (X = tBu, tert-butyl)", "note": "It's within the check. ωB97M-V's reaction energy is 29 kJ/mol below CCSD(T)'s 130 (both electronic), so the main value is unsure. ", "ωB97M-V": 88.4, "PBE0-D3(BJ)": 85.5, "r²SCAN-D4": 109.2, "ωB97M(2)": 107.7, "CCSD(T)": 117.3}, {"member": "Mo(CF3)F5 (X = CF3, trifluoromethyl)", "note": "It's within the check.", "ωB97M-V": 82.0, "PBE0-D3(BJ)": 78.4, "r²SCAN-D4": 114.8, "ωB97M(2)": 91.0, "CCSD(T)": 89.3}, {"member": "Mo(vinyl)F5 (X = vinyl, vinyl)", "ωB97M-V": 127.6, "PBE0-D3(BJ)": 134.9, "r²SCAN-D4": 157.4, "ωB97M(2)": 142.5, "CCSD(T)": 140.5}, {"member": "MoPhF5 (X = Ph)", "ωB97M-V": 131.2, "PBE0-D3(BJ)": 138.0, "r²SCAN-D4": 161.2, "ωB97M(2)": 151.3, "CCSD(T)": 149.7}, {"member": "Mo(SiH3)F5 (X = SiH3, silyl)", "ωB97M-V": 97.2, "PBE0-D3(BJ)": 91.0, "r²SCAN-D4": 105.8, "ωB97M(2)": 102.8, "CCSD(T)": 102.7}, {"member": "Mo(SiMe3)F5 (X = SiMe3, trimethylsilyl)", "ωB97M-V": 150.3, "PBE0-D3(BJ)": 135.2, "r²SCAN-D4": 147.5, "ωB97M(2)": 151.5, "CCSD(T)": 153.3}, {"member": "MoF6 (X = F)", "note": "It's within the check. ωB97M-V is 12% from this reaction's measured enthalpy, which is 396 kJ/mol by the data of Hildenbrand, Thermochemistry of Gaseous Compounds of Metals, SRI report AD-A065763; McBride, Zehe and Gordon, NASA/TP-2002-211556, Table B1; Standard Thermodynamic Properties of Chemical Substances, CRC Handbook (2000). Either may be at fault.", "ωB97M-V": 346.9, "PBE0-D3(BJ)": 352.1, "r²SCAN-D4": 406.8, "ωB97M(2)": 365.6, "CCSD(T)": 351.7}, {"member": "MoF5Cl (X = Cl)", "note": "It's within the check.", "ωB97M-V": 180.5, "PBE0-D3(BJ)": 201.1, "r²SCAN-D4": 249.2, "ωB97M(2)": 204.2, "CCSD(T)": 188.2}, {"member": "MoF5I (X = I)", "note": "It's within the check. ωB97M-V's reaction energy is 36 kJ/mol below CCSD(T)'s 88 (both electronic), so the main value is unsure.", "ωB97M-V": 19.9, "PBE0-D3(BJ)": 61.9, "r²SCAN-D4": 107.9, "ωB97M(2)": 67.4, "CCSD(T)": 55.7}, {"member": "MoF5(NCO) (X = NCO, isocyanato)", "ωB97M-V": 212.2, "PBE0-D3(BJ)": 238.7, "r²SCAN-D4": 276.0, "ωB97M(2)": 243.5, "CCSD(T)": 230.6}, {"member": "MoF5(NH2) (X = NH2, amido)", "ωB97M-V": 202.4, "PBE0-D3(BJ)": 212.1, "r²SCAN-D4": 241.6, "ωB97M(2)": 225.6, "CCSD(T)": 221.7}, {"member": "MoF5(NHMe) (X = NHMe, methylamido)", "note": "ωB97M-V's reaction energy is 32 kJ/mol below CCSD(T)'s 242 (both electronic), so the main value is unsure.", "ωB97M-V": 195.1, "PBE0-D3(BJ)": 207.2, "r²SCAN-D4": 236.1, "ωB97M(2)": 225.2, "CCSD(T)": 226.9}, {"member": "MoF5(NHtBu) (X = NHtBu, tert-butylamido)", "note": "ωB97M-V's reaction energy is 36 kJ/mol below CCSD(T)'s 243 (both electronic), so the main value is unsure.", "ωB97M-V": 194.0, "PBE0-D3(BJ)": 204.4, "r²SCAN-D4": 232.5, "ωB97M(2)": 226.6, "CCSD(T)": 229.6}, {"member": "MoF5(NMe2) (X = NMe2, dimethylamido)", "note": "ωB97M-V's reaction energy is 41 kJ/mol below CCSD(T)'s 234 (both electronic), so the main value is unsure.", "ωB97M-V": 179.8, "PBE0-D3(BJ)": 191.3, "r²SCAN-D4": 222.6, "ωB97M(2)": 216.0, "CCSD(T)": 220.9}, {"member": "MoF5(NEtMe) (X = NEtMe, ethylmethylamido)", "note": "ωB97M-V's reaction energy is 44 kJ/mol below CCSD(T)'s 238 (both electronic), so the main value is unsure.", "ωB97M-V": 180.4, "PBE0-D3(BJ)": 191.7, "r²SCAN-D4": 222.3, "ωB97M(2)": 218.0, "CCSD(T)": 224.1}, {"member": "MoF5(NEt2) (X = NEt2, diethylamido)", "note": "ωB97M-V's reaction energy is 46 kJ/mol below CCSD(T)'s 242 (both electronic), so the main value is unsure.", "ωB97M-V": 181.5, "PBE0-D3(BJ)": 192.5, "r²SCAN-D4": 222.5, "ωB97M(2)": 220.4, "CCSD(T)": 227.5}, {"member": "MoF5(NiPr2) (X = NiPr2, diisopropylamido)", "note": "ωB97M-V's reaction energy is 45 kJ/mol below CCSD(T)'s 232 (both electronic), so the main value is unsure.", "ωB97M-V": 173.7, "PBE0-D3(BJ)": 182.9, "r²SCAN-D4": 212.3, "ωB97M(2)": 212.3, "CCSD(T)": 218.9}, {"member": "MoF5(hmds) (X = hmds, bis(trimethylsilyl)amido)", "note": "ωB97M-V's reaction energy is 36 kJ/mol below CCSD(T)'s 274 (both electronic), so the main value is unsure.", "ωB97M-V": 226.1, "PBE0-D3(BJ)": 230.4, "r²SCAN-D4": 261.1, "ωB97M(2)": 262.1, "CCSD(T)": 261.9}, {"member": "MoF5(OH) (X = OH, hydroxo)", "ωB97M-V": 262.0, "PBE0-D3(BJ)": 270.1, "r²SCAN-D4": 312.6, "ωB97M(2)": 284.3, "CCSD(T)": 273.9}, {"member": "MoF5(OMe) (X = OMe, methoxo)", "note": "ωB97M-V's reaction energy is 28 kJ/mol below CCSD(T)'s 285 (both electronic), so the main value is unsure.", "ωB97M-V": 240.5, "PBE0-D3(BJ)": 249.3, "r²SCAN-D4": 288.1, "ωB97M(2)": 272.6, "CCSD(T)": 268.8}, {"member": "MoF5(OEt) (X = OEt, ethoxo)", "note": "ωB97M-V's reaction energy is 32 kJ/mol below CCSD(T)'s 293 (both electronic), so the main value is unsure.", "ωB97M-V": 244.2, "PBE0-D3(BJ)": 253.0, "r²SCAN-D4": 291.1, "ωB97M(2)": 278.2, "CCSD(T)": 275.9}, {"member": "MoF5(OiPr) (X = OiPr, isopropoxo)", "note": "ωB97M-V's reaction energy is 31 kJ/mol below CCSD(T)'s 300 (both electronic), so the main value is unsure.", "ωB97M-V": 255.8, "PBE0-D3(BJ)": 265.2, "r²SCAN-D4": 302.1, "ωB97M(2)": 289.8, "CCSD(T)": 286.7}, {"member": "MoF5(OtBu) (X = OtBu, tert-butoxo)", "note": "ωB97M-V's reaction energy is 33 kJ/mol below CCSD(T)'s 305 (both electronic), so the main value is unsure.", "ωB97M-V": 259.7, "PBE0-D3(BJ)": 269.2, "r²SCAN-D4": 304.8, "ωB97M(2)": 294.4, "CCSD(T)": 292.4}, {"member": "MoF5(SH) (X = SH, sulfanyl)", "ωB97M-V": 105.7, "PBE0-D3(BJ)": 128.7, "r²SCAN-D4": 168.2, "ωB97M(2)": 133.4, "CCSD(T)": 124.3}, {"member": "MoF5(SMe) (X = SMe, methanethiolato)", "note": "ωB97M-V's reaction energy is 28 kJ/mol below CCSD(T)'s 147 (both electronic), so the main value is unsure.", "ωB97M-V": 106.1, "PBE0-D3(BJ)": 130.2, "r²SCAN-D4": 170.7, "ωB97M(2)": 138.8, "CCSD(T)": 133.6}], "agreement": {"margin": 4.0, "all methods": {"on_each_member's_sign": {"agree": 30, "disagree": 0}, "on_each_pair's_order": {"agree": 371, "disagree": 28, "too_close_to_tell": 36}}, "PBE0-D3(BJ) against ωB97M-V": {"on_each_member's_sign": {"agree": 30, "disagree": 0}, "on_each_pair's_order": {"agree": 407, "disagree": 3, "too_close_to_tell": 25}, "mean_difference": 8.86, "mean_absolute_difference_as_percent_of_the_mean_size": 6.5, "mean_absolute_difference_in_changes_between_members_as_percent_of_their_mean_size": 13.9}, "r²SCAN-D4 against ωB97M-V": {"on_each_member's_sign": {"agree": 30, "disagree": 0}, "on_each_pair's_order": {"agree": 393, "disagree": 16, "too_close_to_tell": 26}, "mean_difference": 40.2, "mean_absolute_difference_as_percent_of_the_mean_size": 24.4, "mean_absolute_difference_in_changes_between_members_as_percent_of_their_mean_size": 25.8}, "ωB97M(2) against ωB97M-V": {"on_each_member's_sign": {"agree": 30, "disagree": 0}, "on_each_pair's_order": {"agree": 400, "disagree": 5, "too_close_to_tell": 30}, "mean_difference": 24.8, "mean_absolute_difference_as_percent_of_the_mean_size": 15.0, "mean_absolute_difference_in_changes_between_members_as_percent_of_their_mean_size": 16.8}, "CCSD(T) against ωB97M-V": {"on_each_member's_sign": {"agree": 30, "disagree": 0}, "on_each_pair's_order": {"agree": 387, "disagree": 8, "too_close_to_tell": 40}, "mean_difference": 23.5, "mean_absolute_difference_as_percent_of_the_mean_size": 14.2, "mean_absolute_difference_in_changes_between_members_as_percent_of_their_mean_size": 18.4}}}, {"quantity": "the length of the bond that breaks, in Å", "methods_and_checks": ["Relaxed in PBE0-D3(BJ), in the DFT code. On 33 measured gas-phase bond lengths, PBE0-D3(BJ) is off by a mean of 0.009 Å (0.5%), and passes the marks that were set beforehand."], "members": [{"member": "MoHF5 (X = H)", "PBE0-D3(BJ)": 1.656}, {"member": "MoMeF5 (X = Me)", "PBE0-D3(BJ)": 2.117}, {"member": "Mo(nPr)F5 (X = nPr, propyl)", "PBE0-D3(BJ)": 2.135}, {"member": "Mo(iPr)F5 (X = iPr, isopropyl)", "PBE0-D3(BJ)": 2.154}, {"member": "Mo(iBu)F5 (X = iBu, isobutyl)", "PBE0-D3(BJ)": 2.117}, {"member": "Mo(tBu)F5 (X = tBu, tert-butyl)", "PBE0-D3(BJ)": 2.198}, {"member": "Mo(CF3)F5 (X = CF3, trifluoromethyl)", "PBE0-D3(BJ)": 2.222}, {"member": "Mo(vinyl)F5 (X = vinyl, vinyl)", "PBE0-D3(BJ)": 2.103}, {"member": "MoPhF5 (X = Ph)", "PBE0-D3(BJ)": 2.106}, {"member": "Mo(SiH3)F5 (X = SiH3, silyl)", "PBE0-D3(BJ)": 2.574}, {"member": "Mo(SiMe3)F5 (X = SiMe3, trimethylsilyl)", "PBE0-D3(BJ)": 2.617}, {"member": "MoF6 (X = F)", "PBE0-D3(BJ)": 1.817}, {"member": "MoF5Cl (X = Cl)", "PBE0-D3(BJ)": 2.246}, {"member": "MoF5I (X = I)", "PBE0-D3(BJ)": 2.618}, {"member": "MoF5(NCO) (X = NCO, isocyanato)", "PBE0-D3(BJ)": 1.91}, {"member": "MoF5(NH2) (X = NH2, amido)", "PBE0-D3(BJ)": 1.913}, {"member": "MoF5(NHMe) (X = NHMe, methylamido)", "PBE0-D3(BJ)": 1.912}, {"member": "MoF5(NHtBu) (X = NHtBu, tert-butylamido)", "PBE0-D3(BJ)": 1.912}, {"member": "MoF5(NMe2) (X = NMe2, dimethylamido)", "PBE0-D3(BJ)": 1.912}, {"member": "MoF5(NEtMe) (X = NEtMe, ethylmethylamido)", "PBE0-D3(BJ)": 1.909}, {"member": "MoF5(NEt2) (X = NEt2, diethylamido)", "PBE0-D3(BJ)": 1.906}, {"member": "MoF5(NiPr2) (X = NiPr2, diisopropylamido)", "PBE0-D3(BJ)": 1.909}, {"member": "MoF5(hmds) (X = hmds, bis(trimethylsilyl)amido)", "PBE0-D3(BJ)": 1.88}, {"member": "MoF5(OH) (X = OH, hydroxo)", "PBE0-D3(BJ)": 1.825}, {"member": "MoF5(OMe) (X = OMe, methoxo)", "PBE0-D3(BJ)": 1.797}, {"member": "MoF5(OEt) (X = OEt, ethoxo)", "PBE0-D3(BJ)": 1.793}, {"member": "MoF5(OiPr) (X = OiPr, isopropoxo)", "PBE0-D3(BJ)": 1.789}, {"member": "MoF5(OtBu) (X = OtBu, tert-butoxo)", "PBE0-D3(BJ)": 1.779}, {"member": "MoF5(SH) (X = SH, sulfanyl)", "PBE0-D3(BJ)": 2.337}, {"member": "MoF5(SMe) (X = SMe, methanethiolato)", "PBE0-D3(BJ)": 2.316}]}]}